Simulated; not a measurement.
{"formula": "Ni2GaSi3", "space_group": "C222_1", "property": "relaxed structure and formation energy", "method": {"name": "r²SCAN", "program": "dft", "known_error": "On alloys and other crystals with few anions or none in our tests, it missed measured formation enthalpies by 0.05 eV per atom and volumes by 1.5% on average. Its competing phases and elements may have used any of our builds. Put on one zero, their energies agreed within 0.13 meV per atom in nine of ten, but about one magnetic run in fifty ended in another state."}, "notes": ["A learned potential took the relaxation's first steps, and DFT finished it. No distortion of lower symmetry was looked for, except any that an order of spins or orbitals brings, so the crystal may be unstable against one.", "The hull is built from a list of measured and predicted phases of these elements, in the same method. Most of those were relaxed by a learned potential and then loosely by DFT, which in a few left the potential's cell as it was.", "In our tests the cohesive energies of 22 transition metals missed by 0.4 eV per atom on average, and a compound carries its elements' errors in proportion.", "The states at the Fermi level are averaged over about 0.1 eV.", "A label such as Ni1 counts that element's sites, in the structure's order.", "The formation energy is relative to ferromagnetic fcc Ni, α-Ga and diamond Si."], "structure": {"cell": {"a": 5.472, "b": 10.427, "c": 5.468}, "sites": [["Ni", "4b", 0, 0.1343, 0.25], ["Ni", "4b", 0, 0.3647, 0.25], ["Ga", "4a", 0.2552, 0, 0], ["Si", "4a", 0.7568, 0, 0], ["Si", "8c", 0.155, 0.2485, 0.594]], "relaxed_in": "r²SCAN", "before_relaxation": {"source": "a calculated one, made by putting other elements into a structure from the Materials Project or the Crystallography Open Database and relaxing it with the learned potential PET-OMat", "space_group": "C222_1", "cell": {"a": 5.517, "b": 10.505, "c": 5.517}, "sites": [["Ni", "4b", 0, 0.1354, 0.25], ["Ni", "4b", 0, 0.3641, 0.25], ["Ga", "4a", 0.2541, 0, 0], ["Si", "4a", 0.7558, 0, 0], ["Si", "8c", 0.1539, 0.2466, 0.5953]]}}, "values": {"formation_energy_eV_per_atom": -0.321, "energy_above_hull_meV_per_atom": 59, "cohesive_energy_eV_per_atom": 4.68, "band_gap_eV": 0.0, "states_at_fermi_level_per_eV_per_atom": 0.15, "unenhanced_sommerfeld_coefficient_mJ_per_K2_per_mol_of_atoms": 0.35, "density_g_per_cm3": 5.78, "volume_Å3_per_atom": 13.0, "magnetic_order": "none", "dimensions_of_bonding": 3, "is_polar": false, "nearest_neighbours_Å": {"Ni–Si": 2.37, "Ni–Ga": 2.38}, "neighbours": {"Ni1": "6 Si (2 at 2.37, 2 at 2.38 and 2 at 2.41 Å), 1 Ni at 2.40 Å and 2 Ga at 2.40 Å", "Ni2": "2 Ga at 2.38 Å, 6 Si (2 at 2.38, 2 at 2.39 and 2 at 2.41 Å) and 1 Ni at 2.40 Å", "Ga": "4 Ni (2 at 2.38 and 2 at 2.40 Å) and 6 Si (2 at 2.72, 3 at 2.73 and 1 at 2.74 Å)", "Si1": "4 Ni (2 at 2.37 and 2 at 2.41 Å), 2 Si at 2.69 Å and 4 Ga (3 at 2.73 and 1 at 2.74 Å)", "Si2": "4 Ni (2 at 2.38, 1 at 2.39 and 1 at 2.41 Å), 2 Si at 2.41 and 2.69 Å and 1 Ga at 2.72 Å"}, "shortest_distances_of_other_pairs_Å": {"Ga–Ga": 3.83}, "lowest_mixture_of_other_formulas": [{"formula": "NiSi2", "space_group": "Fm-3m", "share_of_atoms": 0.5, "formation_energy_eV_per_atom": -0.351, "structure_is_from": "the Materials Project"}, {"formula": "NiGaSi", "space_group": "P4/nmm", "share_of_atoms": 0.5, "formation_energy_eV_per_atom": -0.376, "structure_is_by_analogy": true}], "energy_above_that_mixture_meV_per_atom": 42}, "notes_on_the_results": {"notes": ["The crystal lies 59 meV per atom above another structure of this formula, one from our own calculations in space group P-4m2. That structure has a formation energy of −0.380 eV per atom and 13.3 Å³ per atom, and is listed with 6 atoms in its primitive cell. On its own mesh of k-points, that structure's gap is zero in r²SCAN.", "No lower state came from starting with parallel spins."]}, "run_times": {"relaxation_and_ground_state": ["The learned potential PET-OMat, first guess at the structure, which DFT may not use (12 atoms): 9 s on 4 vCPUs (Intel Xeon).", "r²SCAN single point, 5 runs (12 atoms): from 12 s (72 k-points, spin-polarised) to 22 s (200 k-points, spin-polarised, light settings) on 4 vCPUs, summing to 84 s.", "r²SCAN relaxation (12 atoms, 300 k-points, 6 steps): 34 s on 4 vCPUs (Intel Xeon 6975P-C).", "r²SCAN single point with band energies (12 atoms, 300 k-points, bands at 254 k-points): 35 s on 4 vCPUs (AMD EPYC 9R45).", "Together these used 11 vCPU-minutes."]}}